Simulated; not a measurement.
{"material": "amorphous SiO₂/largely crystalline HfO₂ with an oxide layer of Al", "family": "dipole layers between amorphous silica and largely crystalline hafnia", "design": {"dopant": "Al", "codopant": null, "share": 50}, "added_cations_1e14_per_cm2": {"Al": 7.26}, "method": "Learned potentials made this structure. NEP89 quenched the two films, and PET-MAD relaxed them, and then, with every mass set to 25 u, melted the middle of the stack at 5000 K, held it at 3200 K for 4.5 ps, cooled it to 1400 K in 9 ps and then to 100 K, and relaxed it. r²SCAN at 500 eV (PAW, Γ point, dipole correction) then relaxed it for up to 12 steps, towards 0.12 eV/Å. Atoms tagged 0 stayed where the potentials put them, and those tagged 2 moved as one body. The undoped stacks' and crystalline oxides' values were calculated beforehand in the DFT code, with the same PAW files. A threshold shift is the vacuum step of a blank, which is the same stack with a layer of HfO₂, less this stack's.", "check_against_measurements": "This method missed its check: for six elements, differences between mean shifts were 0.32 V off, where 0.25 was allowed and predicting no change gives 0.44. That supports a large change's direction, and not its size. The other quantities are unchecked. Measured with Al alone, in other stacks: +40 mV for each 10¹⁴/cm² (Suarez-Segovia et al., IEEE Electron Device Letters), and +0.12 V for 0.56 nm of its oxide (Zheng et al., IEEE Transactions on Electron Devices, 2022).", "limits": "There is no silicon channel, gate metal or fixed charge, and the layer was put at the interface by hand. The potentials have no explicit long-range electrostatics. PET-MAD's energies favour large dipoles more than r²SCAN's do, so it probably exaggerates differences between layers. The slab's free faces can set its gap. The melt's height is fixed by an assumed volume for each oxide, which the added thickness mostly repeats.", "note": "This is one small glass. Its step scatters from glass to glass by 0.6 to 1.2 V, depending on the layer, so only the mean of many is a prediction. A state's shares are as the DFT code divides it among the atoms, and another division would give other shares.", "zero_of_the_shifts": "The blank only adds HfO₂ to HfO₂, which should shift nothing, yet its vacuum step lies 0.26 ± 0.05 V from that of the stack with no layer, for an unknown cause. So the zero of these shifts is unsure by about that much, and those from the blank were mostly more negative than the measured ones.", "threshold_shift_of_all_cells_V": {"mean": 0.183, "standard_error": 0.08, "cells": 128, "mean_from_the_stack_with_no_layer": 0.448}, "r2SCAN": {"vacuum_step_hafnia_less_silica_eV": -0.558, "slab_gap_eV": 3.726, "highest_filled_state_shares": {"O": 0.96, "Si": 0.0, "Hf": 0.04, "Al": 0.0}, "lowest_empty_state_shares": {"O": 0.49, "Si": 0.02, "Hf": 0.46, "Al": 0.03}, "threshold_shift_V": -0.992, "largest_force_left_eV_per_angstrom": 0.284, "dopants": {"Al": {"effective_coordination_number": 3.92, "oxygen_bond_angstrom": 1.774, "share_of_its_oxygens_on_Si": 0.33, "share_of_its_oxygens_on_Hf": 0.7}}, "Si_O_Si_bridges": 42, "oxygens_on_one_Si": 12, "O_O_bonds": 0}, "structure_from_the_learned_potentials": {"cell_angstrom": [10.5, 10.5, 29.0], "elements": "O O Si O O O O O O O Si O O O Si Si O O Si Si O O Si Si O O Si O Si Si O Si Si Si Si Si O Si Si O Si O Si O O O O O Si O O O O O O Si O O O O O O O Si O O Si O O O O O Hf O O Hf O O O O O Hf Hf Hf O Hf O O O O Hf O O O Hf O O Hf Hf O O O O O O O Hf O O O Hf Hf Hf O O O O O O O O Hf O O O Hf Hf Hf O Hf O Hf O O Hf O O O O Hf Hf Hf O O Al O Al O Al O O O O O Al O Al O Al O Al O Al O", "tags": "01011101001011010000100101111100011100000000010100001111011111011111100021121221221111222221221111221121121221112112212122112112122221121122122111111111111111111111", "positions_angstrom": [[8.918, 8.432, 8.593], [0.459, 9.178, 15.453], [9.775, 1.052, 7.359], [7.979, 9.757, 10.347], [9.818, 7.681, 10.883], [3.106, 0.823, 12.124], [4.837, 8.443, 8.191], [9.56, 5.226, 11.358], [6.283, 1.078, 8.807], [0.777, 1.049, 6.772], [4.486, 8.959, 14.542], [5.702, 6.305, 5.762], [0.31, 9.882, 10.424], [4.804, 7.021, 10.174], [7.134, 6.383, 6.635], [10.221, 1.799, 13.061], [3.78, 4.45, 5.508], [2.109, 9.531, 5.647], [1.842, 8.138, 6.488], [5.511, 2.351, 8.161], [4.28, 9.199, 12.952], [2.535, 3.349, 7.461], [4.111, 5.93, 6.158], [8.191, 4.808, 10.58], [6.579, 3.515, 7.938], [10.432, 6.954, 13.29], [0.544, 0.998, 10.149], [10.219, 4.625, 14.906], [0.024, 6.503, 11.736], [9.42, 9.004, 10.049], [4.159, 5.885, 7.782], [8.142, 3.76, 7.66], [2.794, 3.078, 9.03], [1.143, 3.872, 14.941], [2.688, 4.878, 11.268], [7.432, 2.53, 12.393], [8.94, 2.442, 7.06], [2.239, 0.499, 6.345], [9.228, 8.556, 7.002], [8.087, 7.658, 6.233], [5.133, 6.892, 8.625], [8.111, 5.044, 6.635], [3.501, 2.99, 6.197], [4.367, 2.756, 9.23], [4.866, 2.257, 6.687], [0.112, 1.791, 11.51], [2.849, 6.98, 5.839], [6.974, 5.862, 10.46], [3.508, 9.333, 8.52], [3.264, 0.193, 7.626], [6.653, 6.576, 8.177], [2.259, 8.384, 8.057], [5.966, 6.815, 12.611], [1.607, 6.103, 11.519], [2.364, 3.56, 12.075], [4.06, 10.156, 11.577], [0.204, 7.961, 6.545], [2.454, 4.487, 9.714], [7.647, 1.524, 11.188], [4.292, 5.11, 11.6], [5.573, 0.039, 11.152], [0.996, 2.491, 13.916], [8.663, 4.085, 9.171], [6.857, 0.431, 10.268], [3.431, 9.614, 10.148], [7.34, 3.939, 11.679], [5.555, 6.11, 11.268], [1.843, 1.82, 9.585], [3.714, 2.405, 14.481], [9.102, 10.183, 6.75], [2.8, 1.732, 5.414], [9.939, 0.973, 8.979], [10.297, 7.839, 23.159], [3.001, 7.138, 19.467], [6.12, 4.737, 17.747], [6.796, 2.591, 23.161], [1.181, 4.869, 19.35], [1.549, 3.884, 23.533], [3.296, 1.116, 21.772], [5.001, 5.061, 19.909], [10.295, 9.09, 21.575], [3.296, 2.59, 23.159], [5.412, 3.045, 15.115], [10.339, 9.298, 19.412], [9.406, 9.374, 17.668], [7.927, 5.491, 18.077], [8.547, 1.445, 23.586], [3.296, 6.366, 21.774], [6.798, 6.366, 21.773], [8.545, 9.134, 23.533], [8.547, 5.253, 22.061], [8.611, 10.423, 19.941], [10.297, 6.368, 21.77], [1.545, 1.443, 23.584], [4.851, 0.195, 17.442], [7.562, 3.322, 15.677], [4.384, 9.093, 18.607], [10.146, 3.715, 19.489], [3.297, 7.84, 23.161], [5.046, 1.444, 23.585], [1.637, 10.145, 19.961], [8.845, 6.746, 16.79], [10.296, 1.117, 21.773], [8.492, 8.842, 15.171], [7.881, 5.798, 14.416], [5.047, 6.694, 23.585], [3.318, 6.29, 15.348], [6.796, 9.089, 21.577], [10.296, 3.841, 21.579], [5.491, 1.079, 19.417], [4.84, 6.556, 18.677], [7.81, 8.595, 17.042], [6.798, 7.838, 23.16], [1.24, 6.672, 16.196], [2.284, 4.892, 14.452], [5.042, 3.884, 23.534], [8.543, 3.886, 23.535], [5.059, 5.035, 14.846], [6.797, 1.116, 21.774], [7.593, 2.321, 18.545], [8.549, 6.693, 23.586], [5.046, 0.003, 22.06], [1.687, 8.693, 18.009], [0.396, 1.987, 18.896], [3.296, 3.84, 21.576], [1.987, 2.057, 17.782], [5.399, 3.153, 18.905], [1.545, 0.004, 22.058], [3.465, 2.814, 18.742], [5.046, 5.254, 22.061], [5.046, 9.134, 23.534], [8.545, 0.005, 22.06], [6.796, 3.839, 21.578], [3.569, 6.009, 17.24], [1.438, 6.595, 18.276], [1.544, 9.134, 23.532], [8.586, 5.078, 19.885], [9.306, 4.015, 17.61], [3.297, 9.088, 21.576], [10.297, 2.59, 23.161], [10.03, 7.242, 15.154], [1.546, 5.254, 22.061], [1.545, 6.693, 23.586], [10.39, 7.347, 19.233], [9.595, 10.319, 15.248], [1.507, 3.321, 16.4], [6.228, 6.253, 14.184], [6.723, 7.269, 18.26], [7.245, 0.698, 19.163], [9.356, 1.228, 16.235], [5.242, 2.193, 16.959], [6.298, 2.299, 13.466], [5.094, 10.092, 15.502], [9.827, 0.387, 13.616], [1.924, 9.303, 16.383], [8.889, 2.82, 13.276], [2.794, 2.242, 13.041], [2.707, 0.357, 16.919], [8.576, 4.216, 14.558], [5.228, 7.529, 14.976], [8.486, 2.51, 16.984], [6.823, 10.235, 17.68], [2.914, 8.928, 19.59], [3.033, 8.454, 15.225]]}, "structure_after_r2SCAN": {"cell_angstrom": [10.5, 10.5, 29.0], "elements": "O O Si O O O O O O O Si O O O Si Si O O Si Si O O Si Si O O Si O Si Si O Si Si Si Si Si O Si Si O Si O Si O O O O O Si O O O O O O Si O O O O O O O Si O O Si O O O O O Hf O O Hf O O O O O Hf Hf Hf O Hf O O O O Hf O O O Hf O O Hf Hf O O O O O O O Hf O O O Hf Hf Hf O O O O O O O O Hf O O O Hf Hf Hf O Hf O Hf O O Hf O O O O Hf Hf Hf O O Al O Al O Al O O O O O Al O Al O Al O Al O Al O", "tags": "01011101001011010000100101111100011100000000010100001111011111011111100021121221221111222221221111221121121221112112212122112112122221121122122111111111111111111111", "positions_angstrom": [[8.918, 8.432, 8.593], [0.333, 8.768, 15.484], [9.775, 1.052, 7.359], [8.024, 9.79, 10.356], [9.789, 7.739, 10.94], [3.161, 0.741, 12.128], [4.837, 8.443, 8.191], [9.438, 5.302, 11.239], [6.283, 1.078, 8.807], [0.777, 1.049, 6.772], [4.379, 8.745, 14.536], [5.702, 6.305, 5.762], [0.388, 9.824, 10.305], [4.803, 6.995, 10.18], [7.134, 6.383, 6.635], [10.272, 1.514, 13.078], [3.78, 4.45, 5.508], [2.109, 9.531, 5.647], [1.842, 8.138, 6.488], [5.511, 2.351, 8.161], [4.218, 9.03, 12.932], [2.535, 3.349, 7.461], [4.111, 5.93, 6.158], [8.098, 4.686, 10.597], [6.579, 3.515, 7.938], [10.351, 6.812, 13.283], [0.584, 0.949, 10.111], [10.203, 4.406, 14.828], [-0.068, 6.488, 11.718], [9.442, 9.014, 10.034], [4.159, 5.885, 7.782], [8.142, 3.76, 7.66], [2.794, 3.078, 9.03], [1.125, 3.654, 14.936], [2.56, 4.807, 11.298], [7.475, 2.395, 12.407], [8.94, 2.442, 7.06], [2.239, 0.499, 6.345], [9.228, 8.556, 7.002], [8.087, 7.658, 6.233], [5.133, 6.892, 8.625], [8.111, 5.044, 6.635], [3.501, 2.99, 6.197], [4.367, 2.756, 9.23], [4.866, 2.257, 6.687], [0.136, 1.626, 11.522], [2.849, 6.98, 5.839], [6.638, 5.334, 10.329], [3.508, 9.333, 8.52], [3.264, 0.193, 7.626], [6.653, 6.576, 8.177], [2.259, 8.384, 8.057], [6.105, 6.627, 12.515], [1.49, 6.026, 11.507], [2.307, 3.432, 12.04], [4.08, 10.049, 11.589], [0.204, 7.961, 6.545], [2.431, 4.472, 9.722], [7.58, 1.595, 11.053], [4.114, 5.15, 11.719], [5.605, -0.079, 11.155], [1.018, 2.264, 13.926], [8.663, 4.085, 9.171], [6.842, 0.398, 10.241], [3.435, 9.573, 10.144], [7.542, 3.912, 11.951], [5.437, 5.974, 11.248], [1.863, 1.804, 9.568], [3.728, 2.279, 14.486], [9.102, 10.183, 6.75], [2.8, 1.732, 5.414], [9.939, 0.973, 8.979], [9.966, 7.094, 23.148], [2.999, 6.633, 19.36], [6.197, 4.398, 17.859], [6.466, 1.846, 23.15], [0.99, 4.336, 19.432], [1.219, 3.139, 23.522], [2.966, 0.371, 21.761], [4.701, 4.374, 19.859], [9.964, 8.345, 21.564], [2.966, 1.845, 23.148], [5.467, 2.83, 15.103], [10.031, 8.616, 19.4], [9.162, 8.963, 17.651], [7.979, 5.254, 18.158], [8.216, 0.7, 23.575], [2.966, 5.622, 21.763], [6.467, 5.621, 21.762], [8.214, 8.389, 23.522], [8.216, 4.509, 22.05], [8.34, 9.748, 19.932], [9.967, 5.623, 21.759], [1.215, 0.698, 23.573], [4.601, 0.021, 17.524], [7.595, 3.102, 15.604], [4.07, 9.098, 18.776], [9.93, 3.143, 19.481], [2.966, 7.095, 23.15], [4.716, 0.699, 23.574], [1.27, 9.454, 19.974], [8.635, 6.436, 16.684], [9.966, 0.372, 21.762], [8.364, 8.58, 15.092], [7.926, 5.611, 14.347], [4.717, 5.949, 23.574], [3.366, 5.971, 15.298], [6.465, 8.344, 21.566], [9.965, 3.096, 21.568], [5.585, 0.77, 19.375], [4.82, 5.917, 18.672], [7.57, 8.252, 16.907], [6.467, 7.094, 23.149], [1.164, 6.245, 16.192], [2.282, 4.632, 14.396], [4.712, 3.14, 23.523], [8.213, 3.141, 23.524], [5.14, 4.846, 14.79], [6.466, 0.372, 21.763], [7.772, 1.849, 18.511], [8.218, 5.948, 23.575], [4.716, -0.742, 22.05], [1.566, 8.106, 17.994], [0.294, 1.5, 18.831], [2.966, 3.095, 21.565], [1.8, 1.629, 17.638], [5.445, 2.692, 18.878], [1.215, -0.741, 22.047], [3.518, 1.941, 18.448], [4.716, 4.509, 22.05], [4.715, 8.389, 23.523], [8.215, -0.74, 22.05], [6.466, 3.094, 21.567], [3.586, 5.504, 17.151], [1.361, 6.012, 18.223], [1.214, 8.389, 23.521], [8.349, 4.461, 19.927], [9.257, 3.724, 17.581], [2.966, 8.343, 21.565], [9.966, 1.845, 23.15], [9.919, 6.884, 15.148], [1.215, 4.509, 22.05], [1.215, 5.949, 23.575], [10.105, 6.657, 18.978], [9.545, 9.97, 15.18], [1.442, 3.125, 16.416], [6.28, 6.101, 14.119], [6.572, 6.913, 18.277], [7.234, 0.219, 18.997], [9.347, 0.92, 16.134], [5.436, 1.942, 16.895], [6.306, 2.094, 13.421], [4.829, 9.9, 15.53], [9.96, 0.061, 13.576], [1.798, 8.812, 16.396], [8.92, 2.471, 13.318], [2.802, 2.146, 13.043], [2.428, -0.067, 16.81], [8.566, 4.004, 14.464], [5.25, 7.359, 14.908], [8.478, 2.212, 16.889], [6.582, 9.858, 17.568], [2.687, 8.41, 19.569], [2.961, 8.072, 15.186]]}, "run_times": ["melt and quench of 2 cells with the learned potential PET-MAD, 64 runs (164 atoms): 2,243 to 5,578 s each on 4 vCPUs (AMD EPYC, Intel Xeon).", "r²SCAN relaxation, 128 runs (164 atoms): 92 to 671 s each on 16 vCPUs (AMD EPYC, Intel Xeon).", "HSE06 single point, 4 runs (164 atoms): 344 to 856 s each on 16 vCPUs (AMD EPYC, Intel Xeon)."]}